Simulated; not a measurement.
{"material": "amorphous SiO₂/largely crystalline HfO₂ with an oxide layer of 50% Li and 50% Nb", "family": "dipole layers between amorphous silica and largely crystalline hafnia", "design": {"dopant": "Li", "codopant": "Nb", "share": 50}, "added_cations_1e14_per_cm2": {"Li": 3.63, "Nb": 3.63}, "method": "Learned potentials made this structure. NEP89 quenched the two films, and PET-MAD relaxed them, and then, with every mass set to 25 u, melted the middle of the stack at 5000 K, held it at 3200 K for 4.5 ps, cooled it to 1400 K in 9 ps and then to 100 K, and relaxed it. r²SCAN at 500 eV (PAW, Γ point, dipole correction) then relaxed it for up to 12 steps, towards 0.12 eV/Å. Atoms tagged 0 stayed where the potentials put them, and those tagged 2 moved as one body. The undoped stacks' and crystalline oxides' values were calculated beforehand in the DFT code, with the same PAW files. A threshold shift is the vacuum step of a blank, which is the same stack with a layer of HfO₂, less this stack's.", "check_against_measurements": "This method missed its check: for six elements, differences between mean shifts were 0.32 V off, where 0.25 was allowed and predicting no change gives 0.44. That supports a large change's direction, and not its size. The other quantities are unchecked. No measured shift was compared for Li. No measured shift was compared for Nb.", "limits": "There is no silicon channel, gate metal or fixed charge, and the layer was put at the interface by hand. The potentials have no explicit long-range electrostatics. PET-MAD's energies favour large dipoles more than r²SCAN's do, so it probably exaggerates differences between layers. The slab's free faces can set its gap. The melt's height is fixed by an assumed volume for each oxide, which the added thickness mostly repeats.", "note": "This is one small glass. Its step scatters from glass to glass by 0.6 to 1.2 V, depending on the layer, so only the mean of many is a prediction. A state's shares are as the DFT code divides it among the atoms, and another division would give other shares.", "zero_of_the_shifts": "The blank only adds HfO₂ to HfO₂, which should shift nothing, yet its vacuum step lies 0.26 ± 0.05 V from that of the stack with no layer, for an unknown cause. So the zero of these shifts is unsure by about that much, and those from the blank were mostly more negative than the measured ones.", "threshold_shift_of_all_cells_V": {"mean": -0.575, "standard_error": 0.079, "cells": 125, "mean_from_the_stack_with_no_layer": -0.315}, "r2SCAN": {"vacuum_step_hafnia_less_silica_eV": -1.155, "slab_gap_eV": 3.298, "highest_filled_state_shares": {"Si": 0.0, "O": 0.95, "Hf": 0.04, "Li": 0.0, "Nb": 0.0}, "lowest_empty_state_shares": {"Si": 0.01, "O": 0.34, "Hf": 0.04, "Li": 0.0, "Nb": 0.61}, "threshold_shift_V": -0.538, "largest_force_left_eV_per_angstrom": 0.084, "dopants": {"Li": {"effective_coordination_number": 3.75, "oxygen_bond_angstrom": 1.982, "share_of_its_oxygens_on_Si": 0.31, "share_of_its_oxygens_on_Hf": 0.88}, "Nb": {"effective_coordination_number": 4.35, "oxygen_bond_angstrom": 1.913, "share_of_its_oxygens_on_Si": 0.35, "share_of_its_oxygens_on_Hf": 0.53}}, "Si_O_Si_bridges": 41, "oxygens_on_one_Si": 16, "O_O_bonds": 0}, "structure_from_the_learned_potentials": {"cell_angstrom": [10.5, 10.5, 29.0], "elements": "Si O O O O O Si O O O O O Si Si O Si O O O Si O O O Si O Si Si Si O O Si Si O Si Si Si O O O Si Si O Si O O Si O O O O O Si O Si O O O O Si O Si O Si O O O O O O O O O O O O O O O Hf Hf O O O O O Hf Hf Hf Hf O O O O O O O Hf O Hf Hf O Hf O Hf Hf O O O O O Hf O O O O O O Hf O O O Hf O O Hf Hf O Hf O O Hf O Hf Hf O Hf O O O O O O Hf Hf Li Nb O O O O Li Nb Nb O O Nb Li O O O Li O O O", "tags": "11011111001111111000010010000111011000100000100000101010101000101110011111122212122121211121221121222221222111211212211212111112221221221112221111111111111111111111", "positions_angstrom": [[9.781, 2.956, 11.456], [3.628, 5.722, 13.373], [5.498, 1.942, 8.024], [8.196, 5.76, 12.242], [8.195, 3.361, 11.151], [3.521, 8.197, 9.975], [2.547, 6.943, 9.615], [9.612, 10.449, 14.427], [8.62, 5.064, 6.924], [3.021, 6.167, 8.231], [8.921, 2.501, 15.37], [10.253, 4.509, 11.12], [4.936, 8.192, 10.777], [6.474, 2.032, 13.518], [5.085, 6.674, 11.379], [7.484, 3.252, 15.741], [7.904, 1.376, 13.242], [2.45, 4.68, 6.022], [6.457, 4.384, 8.253], [3.416, 8.642, 6.485], [3.221, 0.674, 7.664], [8.241, 5.704, 9.54], [1.993, 8.897, 7.281], [6.089, 3.212, 7.202], [6.129, 5.622, 18.563], [8.752, 9.887, 7.546], [2.376, 6.126, 6.716], [6.188, 8.374, 8.036], [5.011, 3.895, 6.198], [3.954, 1.672, 10.14], [3.916, 5.61, 11.786], [4.195, 2.517, 11.489], [9.232, 0.253, 6.247], [8.649, 4.954, 10.917], [9.841, 3.655, 19.651], [0.744, 7.982, 7.808], [3.233, 3.182, 8.017], [9.786, 8.64, 7.719], [1.06, 7.538, 9.343], [7.53, 5.58, 8.04], [8.826, 3.444, 6.826], [0.48, 1.343, 7.864], [0.002, 1.269, 6.305], [3.533, 9.895, 5.455], [2.587, 5.976, 10.911], [3.462, 3.5, 6.418], [7.404, 2.807, 6.354], [4.726, 8.61, 7.419], [8.807, 0.345, 8.866], [3.287, 2.171, 5.511], [9.631, 5.129, 14.601], [3.953, 1.818, 8.566], [3.293, 0.486, 14.634], [2.821, 0.724, 6.058], [4.334, 4.11, 11.339], [9.991, 2.781, 5.898], [5.551, 2.013, 12.203], [9.069, 2.975, 8.368], [8.682, 6.116, 13.752], [6.768, 6.92, 7.618], [9.789, 1.638, 8.925], [0.836, 6.633, 6.878], [9.338, 1.532, 14.074], [7.237, 9.408, 7.372], [2.875, 2.112, 12.338], [10.353, 1.872, 10.403], [10.17, 2.365, 12.909], [3.229, 7.18, 5.804], [1.272, 0.677, 5.544], [6.568, 2.398, 16.747], [6.7, 3.445, 14.301], [6.086, 8.505, 9.664], [3.05, 7.162, 18.02], [5.681, 7.872, 17.547], [9.196, 2.042, 19.941], [10.058, 5.345, 23.496], [2.001, 5.351, 23.535], [7.569, 3.603, 21.727], [8.619, 8.664, 14.944], [0.853, 0.096, 23.116], [8.37, 0.118, 18.126], [10.095, 3.595, 21.538], [2.002, 8.844, 23.535], [4.396, 8.376, 14.777], [4.802, 5.357, 23.477], [7.577, 8.844, 18.41], [3.433, 8.85, 22.001], [2.577, 10.375, 18.441], [2.228, 2.985, 18.304], [1.671, 4.154, 16.665], [4.804, 1.856, 23.479], [8.08, 7.823, 16.741], [10.095, 7.097, 21.539], [4.844, 7.102, 21.518], [0.948, 3.931, 19.443], [2.413, 9.356, 16.602], [8.686, 5.353, 22.023], [3.887, 5.346, 19.902], [8.685, 1.853, 22.023], [0.853, 7.098, 23.118], [7.571, 7.105, 21.727], [6.094, 0.105, 23.11], [4.802, 8.854, 23.475], [4.609, 7.248, 19.248], [0.854, 3.596, 23.118], [2.315, 0.097, 21.717], [4.842, 3.6, 21.522], [4.753, 0.181, 17.701], [8.955, 8.734, 19.832], [6.329, 2.166, 19.52], [6.095, 3.604, 23.11], [8.967, 5.028, 19.942], [6.151, 9.073, 19.722], [7.242, 5.355, 23.54], [3.585, 9.095, 19.787], [2.317, 3.6, 21.72], [10.058, 8.853, 23.495], [9.981, 0.108, 19.418], [3.791, 3.185, 15.088], [2.004, 1.846, 23.535], [4.235, 3.336, 17.863], [6.095, 7.104, 23.107], [0.846, 1.475, 14.863], [10.375, 6.273, 17.64], [6.52, 6.306, 16.514], [5.34, 3.982, 19.384], [0.885, 9.161, 18.727], [3.434, 1.849, 22.003], [7.245, 1.856, 23.545], [7.567, 0.106, 21.729], [4.613, 1.735, 16.371], [7.242, 8.856, 23.541], [3.433, 5.352, 22.003], [5.353, 0.468, 19.607], [2.314, 7.1, 21.716], [8.685, 8.855, 22.021], [9.519, 3.416, 17.964], [7.401, 6.67, 14.616], [4.684, 5.675, 15.921], [4.842, 0.103, 21.522], [10.062, 1.847, 23.491], [10.093, 0.093, 21.536], [10.156, 4.651, 16.558], [1.258, 7.662, 17.304], [7.916, 2.069, 18.301], [3.043, 5.211, 15.132], [6.851, 9.365, 14.267], [1.732, 4.102, 14.0], [4.937, 9.267, 12.006], [3.526, 1.55, 19.761], [0.957, 7.284, 13.797], [2.332, 2.378, 14.111], [5.041, 9.71, 13.883], [7.803, 4.682, 16.426], [0.049, 8.756, 15.962], [1.305, 10.028, 15.069], [9.868, 6.684, 19.665], [1.884, 6.612, 15.505], [5.653, 1.1, 14.603], [9.548, 7.52, 13.62], [4.029, 8.165, 16.563], [1.078, 1.206, 18.883], [1.591, 9.092, 13.636], [2.656, 1.471, 17.014]]}, "structure_after_r2SCAN": {"cell_angstrom": [10.5, 10.5, 29.0], "elements": "Si O O O O O Si O O O O O Si Si O Si O O O Si O O O Si O Si Si Si O O Si Si O Si Si Si O O O Si Si O Si O O Si O O O O O Si O Si O O O O Si O Si O Si O O O O O O O O O O O O O O O Hf Hf O O O O O Hf Hf Hf Hf O O O O O O O Hf O Hf Hf O Hf O Hf Hf O O O O O Hf O O O O O O Hf O O O Hf O O Hf Hf O Hf O O Hf O Hf Hf O Hf O O O O O O Hf Hf Li Nb O O O O Li Nb Nb O O Nb Li O O O Li O O O", "tags": "11011111001111111000010010000111011000100000100000101010101000101110011111122212122121211121221121222221222111211212211212111112221221221112221111111111111111111111", "positions_angstrom": [[9.738, 2.987, 11.422], [3.555, 5.651, 13.35], [5.498, 1.942, 8.024], [8.075, 5.751, 12.203], [8.153, 3.366, 11.099], [3.494, 8.19, 9.962], [2.535, 6.928, 9.611], [9.51, 10.493, 14.452], [8.62, 5.064, 6.924], [3.021, 6.167, 8.231], [8.872, 2.632, 15.371], [10.196, 4.545, 11.105], [4.904, 8.207, 10.766], [6.419, 2.042, 13.55], [5.057, 6.712, 11.414], [7.4, 3.326, 15.728], [7.875, 1.44, 13.316], [2.45, 4.68, 6.022], [6.457, 4.384, 8.253], [3.416, 8.642, 6.485], [3.221, 0.674, 7.664], [8.229, 5.73, 9.526], [1.993, 8.897, 7.281], [6.089, 3.212, 7.202], [5.99, 5.691, 18.512], [8.752, 9.887, 7.546], [2.376, 6.126, 6.716], [6.188, 8.374, 8.036], [5.011, 3.895, 6.198], [3.966, 1.683, 10.14], [3.917, 5.604, 11.778], [4.195, 2.556, 11.475], [9.232, 0.253, 6.247], [8.592, 4.964, 10.899], [9.67, 3.701, 19.572], [0.744, 7.982, 7.808], [3.233, 3.182, 8.017], [9.786, 8.64, 7.719], [1.05, 7.524, 9.339], [7.53, 5.58, 8.04], [8.826, 3.444, 6.826], [0.48, 1.343, 7.864], [0.002, 1.269, 6.305], [3.533, 9.895, 5.455], [2.592, 5.939, 10.886], [3.462, 3.5, 6.418], [7.404, 2.807, 6.354], [4.726, 8.61, 7.419], [8.807, 0.345, 8.866], [3.287, 2.171, 5.511], [9.516, 5.256, 14.574], [3.953, 1.818, 8.566], [3.108, 0.556, 14.516], [2.821, 0.724, 6.058], [4.428, 4.137, 11.304], [9.991, 2.781, 5.898], [5.501, 1.975, 12.227], [9.069, 2.975, 8.368], [8.526, 6.18, 13.698], [6.768, 6.92, 7.618], [9.789, 1.638, 8.925], [0.836, 6.633, 6.878], [9.351, 1.617, 14.118], [7.237, 9.408, 7.372], [2.812, 2.275, 12.274], [10.342, 1.892, 10.401], [10.118, 2.422, 12.878], [3.229, 7.18, 5.804], [1.272, 0.677, 5.544], [6.483, 2.464, 16.725], [6.603, 3.482, 14.293], [6.069, 8.503, 9.662], [2.912, 7.239, 17.949], [5.536, 7.933, 17.476], [9.023, 2.089, 19.857], [9.88, 5.395, 23.415], [1.822, 5.401, 23.454], [7.39, 3.653, 21.646], [8.47, 8.724, 14.88], [0.674, 0.145, 23.035], [8.224, 0.164, 18.02], [9.917, 3.644, 21.458], [1.824, 8.894, 23.454], [4.248, 8.46, 14.714], [4.624, 5.407, 23.396], [7.416, 8.911, 18.326], [3.255, 8.9, 21.92], [2.404, 10.432, 18.358], [2.104, 3.033, 18.293], [1.583, 4.238, 16.642], [4.626, 1.906, 23.398], [7.937, 7.888, 16.668], [9.916, 7.147, 21.458], [4.665, 7.152, 21.438], [0.776, 3.986, 19.369], [2.251, 9.427, 16.522], [8.508, 5.402, 21.942], [3.734, 5.378, 19.815], [8.507, 1.903, 21.942], [0.675, 7.147, 23.037], [7.393, 7.154, 21.647], [5.915, 0.155, 23.03], [4.624, 8.904, 23.394], [4.459, 7.298, 19.17], [0.676, 3.646, 23.037], [2.136, 0.147, 21.636], [4.664, 3.65, 21.442], [4.6, 0.224, 17.621], [8.783, 8.804, 19.752], [6.159, 2.189, 19.469], [5.917, 3.654, 23.029], [8.776, 5.061, 19.865], [5.998, 9.12, 19.657], [7.064, 5.404, 23.459], [3.429, 9.169, 19.705], [2.139, 3.65, 21.64], [9.88, 8.903, 23.414], [9.821, 0.163, 19.337], [3.647, 3.206, 15.036], [1.826, 1.896, 23.454], [4.128, 3.392, 17.811], [5.917, 7.154, 23.026], [0.657, 1.541, 14.811], [10.239, 6.314, 17.592], [6.384, 6.366, 16.454], [5.219, 4.041, 19.333], [0.711, 9.219, 18.632], [3.256, 1.899, 21.922], [7.067, 1.906, 23.464], [7.389, 0.156, 21.648], [4.508, 1.827, 16.365], [7.064, 8.906, 23.46], [3.255, 5.402, 21.922], [5.183, 0.495, 19.538], [2.136, 7.15, 21.635], [8.507, 8.905, 21.941], [9.362, 3.469, 17.891], [7.232, 6.704, 14.552], [4.549, 5.71, 15.902], [4.663, 0.153, 21.441], [9.884, 1.896, 23.411], [9.915, 0.143, 21.455], [10.045, 4.693, 16.502], [1.109, 7.704, 17.228], [7.748, 2.096, 18.258], [2.909, 5.242, 15.122], [6.707, 9.428, 14.21], [1.561, 4.138, 14.011], [4.867, 9.32, 11.952], [3.352, 1.618, 19.685], [0.752, 7.343, 13.789], [2.202, 2.428, 14.042], [4.904, 9.789, 13.822], [7.687, 4.768, 16.392], [-0.079, 8.73, 15.853], [1.141, 10.063, 14.979], [9.699, 6.702, 19.57], [1.772, 6.674, 15.439], [5.539, 1.138, 14.621], [9.349, 7.602, 13.517], [3.898, 8.296, 16.513], [0.914, 1.263, 18.815], [1.418, 9.142, 13.541], [2.523, 1.552, 16.962]]}, "run_times": ["melt and quench of 2 cells with the learned potential PET-MAD, 64 runs (164 atoms): 2,127 to 5,883 s each on 4 vCPUs (AMD EPYC, Intel Xeon).", "r²SCAN relaxation, 125 runs (164 atoms): 100 to 627 s each on 16 vCPUs (AMD EPYC, Intel Xeon).", "HSE06 single point, 4 runs (164 atoms): 667 to 823 s each on 16 vCPUs (AMD EPYC, Intel Xeon)."]}